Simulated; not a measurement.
{"formula": "Gd3Si2O6Cl5", "space_group": "C2/m", "property": "phonon spectrum", "method": {"name": "harmonic phonons by finite displacements in r²SCAN", "program": "Our DFT code for the forces and phonopy 4.13 for the interpolation, with our own scripts for the force constants and sums", "known_error": "In our tests of r²SCAN, 11 of 136 crystals with a measured structure had an imaginary mode, and in 7 crystals whose lowest mode was at 20i to 73i cm⁻¹, VASP's lay within 9 cm⁻¹ of it."}, "notes": ["The force constants are from frozen waves at 6 distinct wavevectors, on a superlattice that is at least 14 Å across.", "The LO–TO splitting is from Born charges and ε∞ found by perturbation theory in our DFT code with PBEsol, on the crystal as relaxed in PBEsol, so the longitudinal modes and the highest frequency are less sure than the rest.", "The optical frequencies at Γ are without the shift of the longitudinal modes.", "The zone's boundary is listed only where a wave doubles the cell.", "The dispersion's lines are in the reciprocal axes of the conventional cell, and run from Γ up to the wave that doubles the primitive cell. A point with * is interpolated, which is least sure for the lowest branches, and can make a real mode imaginary. At ζ = 0 the longitudinal modes have their shift for that direction. Only the lowest and the highest modes are listed, and … stands for the rest.", "A negative frequency is an imaginary one.", "Wavevectors q are in the reciprocal axes of the conventional cell.", "The remaining notes are on the crystal's structure and ground state.", "The gap in r²SCAN is typically 20 to 30% too narrow, by our tests.", "r²SCAN can choose the wrong magnetic order, or give one to a crystal that really has none."], "caution": "Some of these results are doubtful; see the notes after them.", "values": {"has_imaginary_modes": true, "most_imaginary_frequency_cm-1": -99, "most_imaginary_at": "q = (1, 0, 1/2)", "highest_frequency_cm-1": 1138, "optical_frequencies_at_gamma_cm-1": [-97, 43, 44, 46, 54, 59, 60, 61, 65, 71, 74, 75, 77, 78, 84, 88, 90, 92, 92, 93, 107, 110, 111, 119, 119, 123, 131, 138, 142, 147, 152, 154, 156, 158, 163, 169, 171, 175, 179, 186, 190, 193, 210, 213, 215, 217, 220, 228, 231, 231, 236, 238, 239, 240, 243, 254, 255, 274, 277, 286, 287, 372, 380, 396, 404, 404, 406, 411, 425, 470, 471, 479, 481, 497, 512, 526, 550, 592, 617, 716, 799, 866, 904, 949, 963, 965, 1000, 1009, 1025, 1061, 1112, 1112, 1120], "highest_longitudinal_frequency_at_gamma_cm-1": 1137, "frequencies_at_zone_boundary_cm-1": {"q = (1, 0, 1/2)": [-99, 34, 44, 50, 53, 53, 58, 60, 61, 69, 71, 72, 73, 73, 76, 78, 83, 85, 86, 89, 90, 92, 94, 96, 101, 102, 107, 126, 129, 138, 138, 140, 141, 143, 146, 157, 163, 164, 167, 168, 169, 171, 177, 186, 186, 196, 202, 207, 222, 227, 227, 228, 237, 239, 244, 246, 248, 261, 266, 282, 285, 292, 299, 306, 345, 359, 376, 404, 411, 418, 430, 438, 456, 460, 482, 489, 494, 501, 510, 574, 581, 635, 700, 783, 912, 918, 943, 960, 963, 979, 1019, 1050, 1062, 1116, 1121, 1125], "q = (1, 0, 0)": [-99, 24, 43, 47, 48, 48, 55, 59, 60, 61, 61, 69, 74, 76, 81, 82, 84, 85, 87, 91, 92, 94, 97, 97, 106, 107, 109, 119, 133, 137, 137, 138, 143, 146, 146, 156, 157, 163, 166, 166, 170, 174, 178, 186, 187, 194, 204, 207, 221, 228, 230, 233, 235, 241, 241, 243, 246, 262, 266, 282, 285, 293, 298, 307, 345, 359, 376, 404, 411, 422, 430, 438, 456, 460, 481, 482, 489, 501, 510, 574, 581, 636, 699, 783, 908, 918, 947, 960, 963, 979, 1019, 1050, 1062, 1115, 1118, 1128], "q = (0, 0, 1/2)": [-97, 22, 32, 36, 40, 50, 53, 54, 57, 60, 61, 67, 69, 72, 76, 79, 81, 83, 88, 88, 91, 92, 97, 98, 108, 109, 116, 119, 123, 128, 138, 144, 147, 151, 156, 160, 161, 169, 171, 173, 175, 179, 180, 190, 209, 211, 217, 219, 223, 227, 229, 233, 236, 237, 237, 238, 242, 242, 253, 256, 274, 278, 287, 288, 371, 380, 396, 404, 404, 411, 415, 425, 469, 471, 479, 481, 511, 526, 544, 550, 593, 617, 741, 799, 866, 904, 962, 965, 965, 1001, 1009, 1025, 1061, 1112, 1112, 1138], "q = (1/2, 1/2, 1/2)": [-57, -50, 44, 50, 52, 55, 56, 58, 59, 65, 67, 70, 71, 74, 77, 82, 84, 84, 86, 88, 92, 94, 99, 107, 118, 118, 122, 123, 127, 128, 133, 137, 140, 142, 147, 148, 156, 156, 167, 167, 172, 175, 177, 184, 187, 197, 211, 213, 226, 227, 229, 233, 235, 243, 243, 248, 259, 264, 268, 272, 277, 282, 289, 295, 358, 365, 388, 405, 406, 408, 431, 434, 467, 470, 484, 485, 489, 495, 540, 556, 585, 629, 710, 786, 884, 917, 926, 982, 997, 998, 1011, 1012, 1062, 1118, 1119, 1125], "q = (1/2, 1/2, 0)": [-56, -47, 45, 50, 52, 54, 57, 60, 61, 63, 66, 67, 68, 75, 79, 82, 84, 85, 88, 94, 94, 96, 98, 107, 110, 114, 120, 123, 124, 127, 131, 136, 139, 144, 147, 148, 152, 155, 167, 168, 173, 181, 181, 184, 186, 196, 213, 213, 226, 227, 230, 231, 236, 243, 244, 247, 259, 261, 266, 274, 285, 288, 289, 295, 359, 365, 389, 405, 405, 407, 430, 437, 465, 471, 481, 484, 486, 488, 540, 556, 585, 630, 707, 788, 883, 917, 926, 983, 995, 996, 1013, 1015, 1062, 1116, 1117, 1128]}, "dispersion_cm-1": {"(ζ, 0, 0)": {"ζ = 0": [-81, 0, 0, 0, 43, 44, 46, 54, 59, 60, 61, 66, 74, 74, 75, 77, 78, "…", 1025, 1061, 1112, 1113, 1121], "ζ = 1/2*": [-60, -32, 35, 46, 47, 49, 51, 54, 60, 61, 65, 67, 69, 75, 76, "…", 1039, 1062, 1115, 1118, 1120], "ζ = 1": [-99, 24, 43, 47, 48, 48, 55, 59, 60, 61, 61, 69, 74, 76, 81, "…", 1050, 1062, 1115, 1118, 1128]}, "(0, ζ, 0)": {"ζ = 0": [-97, 0, 0, 0, 43, 44, 46, 54, 59, 60, 61, 65, 71, 74, 75, 77, 79, "…", 1025, 1061, 1112, 1120, 1132], "ζ = 1/2*": [-98, 28, 29, 45, 46, 54, 60, 60, 61, 64, 67, 71, 72, 75, 78, "…", 1037, 1061, 1114, 1118, 1129], "ζ = 1": [-99, 24, 43, 47, 48, 48, 55, 59, 60, 61, 61, 69, 74, 76, 81, "…", 1050, 1062, 1115, 1118, 1128]}, "(0, 0, ζ)": {"ζ = 0": [-97, 0, 0, 0, 43, 44, 46, 54, 59, 60, 61, 69, 74, 74, 75, 77, 78, 84, "…", 1025, 1061, 1112, 1113, 1137], "ζ = 1/4*": [-97, 13, 22, 37, 39, 42, 48, 54, 58, 60, 60, 67, 73, 75, 77, "…", 1025, 1061, 1112, 1113, 1137], "ζ = 3/8*": [-97, 19, 31, 35, 41, 50, 51, 54, 56, 59, 60, 67, 72, 73, 77, "…", 1025, 1061, 1112, 1113, 1138], "ζ = 1/2": [-97, 22, 32, 36, 40, 50, 53, 54, 57, 60, 61, 67, 69, 72, 76, "…", 1025, 1061, 1112, 1112, 1138]}}, "density_of_states": {"bin_width_cm-1": 100, "percent_of_modes": [23, 23, 19, 4, 11, 4, 1, 2, 1, 5, 3, 3], "percent_imaginary": 1.4}, "mean_frequency_cm-1": null, "zero_point_energy_meV_per_atom": null, "vibrational_entropy_J_per_K_mol_atoms": null, "isochoric_heat_capacity_J_per_K_mol_atoms": null}, "structure": {"cell": {"a": 10.616, "b": 10.496, "c": 11.79, "beta": 103.16}, "sites": [["Gd", "4e", 0.25, 0.25, 0], ["Gd", "8j", 0.1667, 0.2484, 0.669], ["Si", "8j", 0.0361, 0.1447, 0.1429], ["O", "4g", 0, 0.1434, 0], ["O", "4i", 0.0473, 0, 0.1905], ["O", "8j", 0.0865, 0.2173, 0.8281], ["O", "8j", 0.1738, 0.2163, 0.1719], ["Cl", "4i", 0.2268, 0, 0.6678], ["Cl", "4i", 0.3142, 0, 0.0034], ["Cl", "4i", 0.3799, 0, 0.3576], ["Cl", "8j", 0.1058, 0.2159, 0.4202]], "relaxed_in": "r²SCAN", "starting_structure": "a calculated one from the Materials Project"}, "ground_state": {"method": "r²SCAN", "program": "our DFT code", "energy_above_hull_meV_per_atom": 2, "magnetic_order": "antiferromagnetic", "kind_of_order_is_decided_in_this_method": false}, "notes_on_the_results": {"notes": ["There are imaginary modes at 6 of the 6 wavevectors that were calculated. The lowest calculated mode is 99i cm⁻¹ at q = (1, 0, 1/2). It has 50% of its kinetic energy on Gd and 48% on O. O moves furthest. So the crystal would distort at 0 K, unless zero-point motion prevents it. Heat can make such a structure stable, which harmonic phonons can't show.", "The sums over the modes don't count as values, since they need every mode to be real. With every imaginary mode, which is 1.3% of all, taken as a real one of the same size, the sums over the zone give a mean frequency of 329 cm⁻¹, a zero-point energy of 61.2 meV per atom, and at 298 K an entropy of 27.1 and a heat capacity of 19.7 J/(K·mol of atoms). The lowest gap in the spectrum runs from 307 to 345 cm⁻¹.", "The forces are those of its calculated antiferromagnetic order at 0 K.", "The remaining notes are on the crystal's structure and ground state.", "The magnetic order is undecided, since the lowest states are too close to rank with confidence."]}, "run_times": {"this_property": ["Our DFT code, r²SCAN single point, 235 runs (spin-polarised): from 40 s (32 atoms, 32 k-points) to 2.5 min (64 atoms, 16 k-points) on 16 vCPUs, summing to 5.8 h.", "Our DFT code, PBEsol single point, 2 runs (32 atoms, spin-polarised): 15 s (18 k-points) and 48 s (72 k-points) on 16 vCPUs (AMD EPYC).", "Our DFT code, PBEsol relaxation (32 atoms, 18 k-points, spin-polarised, 6 steps): 27 s on 16 vCPUs (AMD EPYC).", "Our DFT code, PBEsol single point with band energies, 2 runs (32 atoms, 72 k-points, spin-polarised): 52 s (bands at 21 k-points) and 74 s (bands at 84 k-points) on 16 vCPUs (AMD EPYC).", "Our DFT code, PBEsol DFPT permittivity and Born charges with their ground state (32 atoms, 30 k-points, further k-points of its own for the field's response, spin-polarised): 5.3 min on 16 vCPUs (AMD EPYC).", "phonopy, phonon spectrum and thermal properties from given force constants (32 atoms): 10 s on 4 vCPUs (AMD EPYC).", "phonopy, phonon density of states from given force constants (32 atoms): 4 s on 4 vCPUs (AMD EPYC).", "phonopy, phonon dispersion from given force constants (32 atoms): 3 s on 4 vCPUs (AMD EPYC).", "Together these used 95 vCPU-hours."]}}